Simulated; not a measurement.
{"formula": "CaTeO4", "space_group": "Pbcn", "property": "shifts of the vibrations at Γ with pressure", "method": {"name": "harmonic modes at Γ, from force constants by perturbation theory in r²SCAN, in cells with 2% less and more volume, with the shape and atoms relaxed", "program": "The DFT code, with our own scripts for the modes and their slopes", "known_error": "In our tests on 14 insulators without moments, half of 62 measured slopes, all under 10 cm⁻¹ per GPa, were met within 0.4, and nine in ten within 1.1."}, "notes": ["A Grüneisen parameter is −d ln ν/d ln V, and a slope is that times the frequency over the bulk modulus, both at zero pressure and 0 K.", "In our tests, two codes' Grüneisen parameters differed by up to 0.15 for lines above 170 cm⁻¹, and mostly by up to 0.4 for those from 90 to 150, and none under 90 was compared. For a line near 90 cm⁻¹ that pressure softens fast, they were −5.9 and −4.4.", "Polar modes are taken at their transverse frequencies.", "The values leave out spin–orbit coupling.", "The remaining notes are on the crystal's structure and ground state.", "The gap in r²SCAN is typically 20 to 30% too narrow, by our tests."], "caution": "The crystal's structure or ground state is in some doubt; see the notes after the results.", "structure": {"cell": {"a": 5.233, "b": 12.689, "c": 5.005}, "sites": [["Ca", "4c", 0, 0.1697, 0.25], ["Te", "4c", 0, 0.4278, 0.25], ["O", "8d", 0.2021, 0.4559, 0.572], ["O", "8d", 0.2198, 0.327, 0.1159]], "relaxed_in": "r²SCAN", "starting_structure": "a calculated one from the Materials Project"}, "values": {"highest_mode_slope_cm-1_per_GPa": 5.5, "highest_mode_gruneisen_parameter": 0.63, "least_gruneisen_parameter_of_modes_from_50_cm-1": -1.2, "modes": [{"frequency_cm-1": 61, "symmetry": "B1u", "allowed_in": "infrared", "gruneisen_parameter": -0.2, "slope_cm-1_per_GPa": -0.1, "kinetic_energy_and_motion": "Te 63%, O 28%"}, {"frequency_cm-1": 66, "symmetry": "B3u", "allowed_in": "infrared", "gruneisen_parameter": -0.1, "slope_cm-1_per_GPa": -0.1, "kinetic_energy_and_motion": "Te 67%, O 24%"}, {"frequency_cm-1": 84, "symmetry": "B3g", "allowed_in": "Raman", "gruneisen_parameter": 1.0, "slope_cm-1_per_GPa": 0.9, "kinetic_energy_and_motion": "Te 44%, O 39%, Ca 17%"}, {"frequency_cm-1": 86, "symmetry": "B1g", "allowed_in": "Raman", "gruneisen_parameter": -1.2, "slope_cm-1_per_GPa": -1.2, "kinetic_energy_and_motion": "O 36%, Ca 34%, Te 30%"}, {"frequency_cm-1": 116, "symmetry": "Au", "allowed_in": "neither Raman nor infrared", "gruneisen_parameter": 1.4, "slope_cm-1_per_GPa": 1.7, "kinetic_energy_and_motion": "Te 72%, O 26%"}, {"frequency_cm-1": 147, "symmetry": "B1g", "allowed_in": "Raman", "gruneisen_parameter": 1.4, "slope_cm-1_per_GPa": 2.2, "kinetic_energy_and_motion": "Ca 52%, Te 37%"}, {"frequency_cm-1": 148, "symmetry": "B1u", "allowed_in": "infrared", "gruneisen_parameter": 1.2, "slope_cm-1_per_GPa": 2.0, "kinetic_energy_and_motion": "Ca 68%, O 22%"}, {"frequency_cm-1": 163, "symmetry": "B3g", "allowed_in": "Raman", "gruneisen_parameter": 2.0, "slope_cm-1_per_GPa": 3.5, "kinetic_energy_and_motion": "Ca 94%"}, {"frequency_cm-1": 166, "symmetry": "B1g", "allowed_in": "Raman", "gruneisen_parameter": -0.4, "slope_cm-1_per_GPa": -0.8, "kinetic_energy_and_motion": "O 57%, Ca 22%, Te 21%"}, {"frequency_cm-1": 167, "symmetry": "B3u", "allowed_in": "infrared", "gruneisen_parameter": 0.3, "slope_cm-1_per_GPa": 0.6, "kinetic_energy_and_motion": "Ca 54%, O 40%"}, {"frequency_cm-1": 170, "symmetry": "Ag", "allowed_in": "Raman", "gruneisen_parameter": 0.54, "slope_cm-1_per_GPa": 1.0, "kinetic_energy_and_motion": "Ca 45%, Te 38%, O 17%"}, {"frequency_cm-1": 186, "symmetry": "B1u", "allowed_in": "infrared", "gruneisen_parameter": 0.22, "slope_cm-1_per_GPa": 0.5, "kinetic_energy_and_motion": "O 49%, Ca 47%"}, {"frequency_cm-1": 187, "symmetry": "B3u", "allowed_in": "infrared", "gruneisen_parameter": 2.05, "slope_cm-1_per_GPa": 4.2, "kinetic_energy_and_motion": "Ca 74%, O 25%"}, {"frequency_cm-1": 202, "symmetry": "B3g", "allowed_in": "Raman", "gruneisen_parameter": 0.48, "slope_cm-1_per_GPa": 1.1, "kinetic_energy_and_motion": "O 60%, Te 39%"}, {"frequency_cm-1": 205, "symmetry": "Ag", "allowed_in": "Raman", "gruneisen_parameter": 0.29, "slope_cm-1_per_GPa": 0.7, "kinetic_energy_and_motion": "O 94%"}, {"frequency_cm-1": 205, "symmetry": "B3g", "allowed_in": "Raman", "gruneisen_parameter": 1.0, "slope_cm-1_per_GPa": 2.2, "kinetic_energy_and_motion": "Ca 63%, Te 19%, O 18%"}, {"frequency_cm-1": 205, "symmetry": "B2g", "allowed_in": "Raman", "gruneisen_parameter": 1.2, "slope_cm-1_per_GPa": 2.7, "kinetic_energy_and_motion": "Te 45%, Ca 32%, O 24%"}, {"frequency_cm-1": 211, "symmetry": "Au", "allowed_in": "neither Raman nor infrared", "gruneisen_parameter": 0.49, "slope_cm-1_per_GPa": 1.1, "kinetic_energy_and_motion": "O 89%"}, {"frequency_cm-1": 230, "symmetry": "Au", "allowed_in": "neither Raman nor infrared", "gruneisen_parameter": 1.87, "slope_cm-1_per_GPa": 4.7, "kinetic_energy_and_motion": "Ca 85%"}, {"frequency_cm-1": 232, "symmetry": "B2g", "allowed_in": "Raman", "gruneisen_parameter": 0.48, "slope_cm-1_per_GPa": 1.2, "kinetic_energy_and_motion": "O 95%"}, {"frequency_cm-1": 235, "symmetry": "B2u", "allowed_in": "infrared", "gruneisen_parameter": 1.21, "slope_cm-1_per_GPa": 3.1, "kinetic_energy_and_motion": "O 55%, Ca 41%"}, {"frequency_cm-1": 238, "symmetry": "B1g", "allowed_in": "Raman", "gruneisen_parameter": 1.88, "slope_cm-1_per_GPa": 4.9, "kinetic_energy_and_motion": "Ca 58%, O 28%"}, {"frequency_cm-1": 249, "symmetry": "B1u", "allowed_in": "infrared", "gruneisen_parameter": 0.7, "slope_cm-1_per_GPa": 1.9, "kinetic_energy_and_motion": "O 74%, Te 16%"}, {"frequency_cm-1": 252, "symmetry": "B2u", "allowed_in": "infrared", "gruneisen_parameter": 1.47, "slope_cm-1_per_GPa": 4.0, "kinetic_energy_and_motion": "O 56%, Ca 39%"}, {"frequency_cm-1": 259, "symmetry": "B3u", "allowed_in": "infrared", "gruneisen_parameter": 0.49, "slope_cm-1_per_GPa": 1.4, "kinetic_energy_and_motion": "O 73%"}, {"frequency_cm-1": 274, "symmetry": "B2g", "allowed_in": "Raman", "gruneisen_parameter": 0.72, "slope_cm-1_per_GPa": 2.1, "kinetic_energy_and_motion": "Ca 56%, Te 32%"}, {"frequency_cm-1": 279, "symmetry": "B3g", "allowed_in": "Raman", "gruneisen_parameter": 1.24, "slope_cm-1_per_GPa": 3.8, "kinetic_energy_and_motion": "O 79%"}, {"frequency_cm-1": 279, "symmetry": "B1g", "allowed_in": "Raman", "gruneisen_parameter": 1.47, "slope_cm-1_per_GPa": 4.5, "kinetic_energy_and_motion": "O 68%, Ca 25%"}, {"frequency_cm-1": 279, "symmetry": "Ag", "allowed_in": "Raman", "gruneisen_parameter": 1.72, "slope_cm-1_per_GPa": 5.2, "kinetic_energy_and_motion": "Ca 52%, Te 38%"}, {"frequency_cm-1": 287, "symmetry": "B3u", "allowed_in": "infrared", "gruneisen_parameter": 2.56, "slope_cm-1_per_GPa": 8.0, "kinetic_energy_and_motion": "O 57%, Ca 32%"}, {"frequency_cm-1": 292, "symmetry": "B1u", "allowed_in": "infrared", "gruneisen_parameter": 2.52, "slope_cm-1_per_GPa": 8.0, "kinetic_energy_and_motion": "O 53%, Ca 40%"}, {"frequency_cm-1": 303, "symmetry": "B3g", "allowed_in": "Raman", "gruneisen_parameter": 1.03, "slope_cm-1_per_GPa": 3.4, "kinetic_energy_and_motion": "O 54%, Te 37%"}, {"frequency_cm-1": 304, "symmetry": "B1g", "allowed_in": "Raman", "gruneisen_parameter": 0.97, "slope_cm-1_per_GPa": 3.2, "kinetic_energy_and_motion": "O 52%, Te 40%"}, {"frequency_cm-1": 330, "symmetry": "Ag", "allowed_in": "Raman", "gruneisen_parameter": 0.46, "slope_cm-1_per_GPa": 1.6, "kinetic_energy_and_motion": "O 95%"}, {"frequency_cm-1": 340, "symmetry": "B2g", "allowed_in": "Raman", "gruneisen_parameter": 0.49, "slope_cm-1_per_GPa": 1.8, "kinetic_energy_and_motion": "O 92%"}, {"frequency_cm-1": 353, "symmetry": "B3u", "allowed_in": "infrared", "gruneisen_parameter": 0.77, "slope_cm-1_per_GPa": 2.9, "kinetic_energy_and_motion": "O 87%"}, {"frequency_cm-1": 361, "symmetry": "B1u", "allowed_in": "infrared", "gruneisen_parameter": 0.9, "slope_cm-1_per_GPa": 3.5, "kinetic_energy_and_motion": "O 79%"}, {"frequency_cm-1": 375, "symmetry": "B1g", "allowed_in": "Raman", "gruneisen_parameter": 0.69, "slope_cm-1_per_GPa": 2.8, "kinetic_energy_and_motion": "O 62%, Te 38%"}, {"frequency_cm-1": 380, "symmetry": "B2u", "allowed_in": "infrared", "gruneisen_parameter": 0.23, "slope_cm-1_per_GPa": 1.0, "kinetic_energy_and_motion": "O 84%"}, {"frequency_cm-1": 383, "symmetry": "B3g", "allowed_in": "Raman", "gruneisen_parameter": 0.76, "slope_cm-1_per_GPa": 3.1, "kinetic_energy_and_motion": "O 62%, Te 33%"}, {"frequency_cm-1": 393, "symmetry": "Au", "allowed_in": "neither Raman nor infrared", "gruneisen_parameter": 0.31, "slope_cm-1_per_GPa": 1.3, "kinetic_energy_and_motion": "O 95%"}, {"frequency_cm-1": 432, "symmetry": "Ag", "allowed_in": "Raman", "gruneisen_parameter": 0.94, "slope_cm-1_per_GPa": 4.4, "kinetic_energy_and_motion": "O 96%"}, {"frequency_cm-1": 450, "symmetry": "Au", "allowed_in": "neither Raman nor infrared", "gruneisen_parameter": 0.87, "slope_cm-1_per_GPa": 4.2, "kinetic_energy_and_motion": "O 98%"}, {"frequency_cm-1": 450, "symmetry": "B2u", "allowed_in": "infrared", "gruneisen_parameter": 0.85, "slope_cm-1_per_GPa": 4.2, "kinetic_energy_and_motion": "O 93%"}, {"frequency_cm-1": 467, "symmetry": "B2g", "allowed_in": "Raman", "gruneisen_parameter": 0.99, "slope_cm-1_per_GPa": 5.0, "kinetic_energy_and_motion": "O 94%; stretches Te–O"}, {"frequency_cm-1": 502, "symmetry": "B1u", "allowed_in": "infrared", "gruneisen_parameter": 0.91, "slope_cm-1_per_GPa": 5.0, "kinetic_energy_and_motion": "O 98%; stretches Te–O"}, {"frequency_cm-1": 504, "symmetry": "B3u", "allowed_in": "infrared", "gruneisen_parameter": 0.89, "slope_cm-1_per_GPa": 4.9, "kinetic_energy_and_motion": "O 97%; stretches Te–O"}, {"frequency_cm-1": 534, "symmetry": "Ag", "allowed_in": "Raman", "gruneisen_parameter": 0.62, "slope_cm-1_per_GPa": 3.6, "kinetic_energy_and_motion": "O 97%; stretches Te–O"}, {"frequency_cm-1": 541, "symmetry": "B3g", "allowed_in": "Raman", "gruneisen_parameter": 0.77, "slope_cm-1_per_GPa": 4.5, "kinetic_energy_and_motion": "O 99%; stretches Te–O"}, {"frequency_cm-1": 544, "symmetry": "B1g", "allowed_in": "Raman", "gruneisen_parameter": 0.74, "slope_cm-1_per_GPa": 4.4, "kinetic_energy_and_motion": "O 99%; stretches Te–O"}, {"frequency_cm-1": 550, "symmetry": "B2g", "allowed_in": "Raman", "gruneisen_parameter": 0.72, "slope_cm-1_per_GPa": 4.3, "kinetic_energy_and_motion": "O 94%; stretches Te–O"}, {"frequency_cm-1": 556, "symmetry": "B2u", "allowed_in": "infrared", "gruneisen_parameter": 0.96, "slope_cm-1_per_GPa": 5.8, "kinetic_energy_and_motion": "O 93%; stretches Te–O"}, {"frequency_cm-1": 581, "symmetry": "B3u", "allowed_in": "infrared", "gruneisen_parameter": 0.61, "slope_cm-1_per_GPa": 3.8, "kinetic_energy_and_motion": "O 80%, Te 20%; stretches Te–O"}, {"frequency_cm-1": 582, "symmetry": "B1u", "allowed_in": "infrared", "gruneisen_parameter": 0.59, "slope_cm-1_per_GPa": 3.7, "kinetic_energy_and_motion": "O 80%, Te 20%; stretches Te–O"}, {"frequency_cm-1": 584, "symmetry": "Au", "allowed_in": "neither Raman nor infrared", "gruneisen_parameter": 0.92, "slope_cm-1_per_GPa": 5.8, "kinetic_energy_and_motion": "O 96%; stretches Te–O"}, {"frequency_cm-1": 638, "symmetry": "B2u", "allowed_in": "infrared", "gruneisen_parameter": 0.7, "slope_cm-1_per_GPa": 4.8, "kinetic_energy_and_motion": "O 96%; stretches Te–O"}, {"frequency_cm-1": 656, "symmetry": "Ag", "allowed_in": "Raman", "gruneisen_parameter": 0.76, "slope_cm-1_per_GPa": 5.4, "kinetic_energy_and_motion": "O 99%; stretches Te–O"}, {"frequency_cm-1": 659, "symmetry": "B2g", "allowed_in": "Raman", "gruneisen_parameter": 0.76, "slope_cm-1_per_GPa": 5.5, "kinetic_energy_and_motion": "O 99%; stretches Te–O"}, {"frequency_cm-1": 671, "symmetry": "Au", "allowed_in": "neither Raman nor infrared", "gruneisen_parameter": 0.68, "slope_cm-1_per_GPa": 5.0, "kinetic_energy_and_motion": "O 94%; stretches Te–O"}, {"frequency_cm-1": 684, "symmetry": "B1g", "allowed_in": "Raman", "gruneisen_parameter": 0.72, "slope_cm-1_per_GPa": 5.3, "kinetic_energy_and_motion": "O 97%; stretches Te–O"}, {"frequency_cm-1": 684, "symmetry": "B3g", "allowed_in": "Raman", "gruneisen_parameter": 0.72, "slope_cm-1_per_GPa": 5.4, "kinetic_energy_and_motion": "O 97%; stretches Te–O"}, {"frequency_cm-1": 723, "symmetry": "B3u", "allowed_in": "infrared", "gruneisen_parameter": 0.67, "slope_cm-1_per_GPa": 5.2, "kinetic_energy_and_motion": "O 89%; stretches Te–O"}, {"frequency_cm-1": 725, "symmetry": "B3g", "allowed_in": "Raman", "gruneisen_parameter": 0.67, "slope_cm-1_per_GPa": 5.3, "kinetic_energy_and_motion": "O 89%; stretches Te–O"}, {"frequency_cm-1": 733, "symmetry": "B1u", "allowed_in": "infrared", "gruneisen_parameter": 0.62, "slope_cm-1_per_GPa": 5.0, "kinetic_energy_and_motion": "O 89%; stretches Te–O"}, {"frequency_cm-1": 734, "symmetry": "B1g", "allowed_in": "Raman", "gruneisen_parameter": 0.63, "slope_cm-1_per_GPa": 5.1, "kinetic_energy_and_motion": "O 89%; stretches Te–O"}, {"frequency_cm-1": 761, "symmetry": "B2u", "allowed_in": "infrared", "gruneisen_parameter": 0.67, "slope_cm-1_per_GPa": 5.5, "kinetic_energy_and_motion": "O 96%; stretches Te–O"}, {"frequency_cm-1": 791, "symmetry": "Ag", "allowed_in": "Raman", "gruneisen_parameter": 0.62, "slope_cm-1_per_GPa": 5.3, "kinetic_energy_and_motion": "O 91%; stretches Te–O"}, {"frequency_cm-1": 797, "symmetry": "B2g", "allowed_in": "Raman", "gruneisen_parameter": 0.62, "slope_cm-1_per_GPa": 5.3, "kinetic_energy_and_motion": "O 91%; stretches Te–O"}, {"frequency_cm-1": 798, "symmetry": "Au", "allowed_in": "neither Raman nor infrared", "gruneisen_parameter": 0.63, "slope_cm-1_per_GPa": 5.5, "kinetic_energy_and_motion": "O 88%; stretches Te–O"}], "bulk_modulus_GPa": 92, "percent_change_of_axes_for_1_percent_of_volume": {"a": 0.56, "b": 0.24, "c": 0.2}}, "ground_state": {"method": "r²SCAN", "program": "dft", "energy_above_hull_meV_per_atom": 0, "magnetic_order": "none"}, "notes_on_the_results": {"notes": ["A separate calculation of its harmonic spectrum, by frozen waves, found no imaginary mode at its own wavevectors.", "The remaining notes are on the crystal's structure and ground state.", "Learned potentials relaxed some other structures of this formula and put them higher, and DFT didn't calculate them, so one may still be lower."]}, "run_times": {"this_property": ["r²SCAN relaxation in a fixed cell, 6 runs (24 atoms, 120 k-points): from 15 s (3 steps) to 27 s (5 steps) on 16 vCPUs (AMD EPYC), summing to 2.1 min.", "r²SCAN DFPT Γ-point phonons with their ground state, 3 runs (24 atoms, 32 k-points): 41 to 55 s each on 16 vCPUs (AMD EPYC), summing to 2.5 min.", "Together these used 74 vCPU-minutes."]}}